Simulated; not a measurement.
{"formula": "C30H22Cl6N6Pd", "space_group": "P-1", "property": "electric field gradients and quadrupole couplings", "method": {"name": "r²SCAN+rVV10", "program": "dft", "known_error": "In our tests on 74 crystals, 83 quadrupole couplings of various elements lay typically 10% from the measured ones, and within 25% four times in five, though small ones can be far off."}, "notes": ["The gradients are for atoms at rest. Vzz is the tensor's principal value of largest size. A coupling is the size of eQVzz/h, for the isotope's tabulated quadrupole moment Q (Stone, IAEA, INDC(NDS)-0833, 2021). A site's number counts its element's sites in the structure's order.", "Our tests had no ²H, and no ¹⁴N in a molecule. Where water or a CH₃, NH₃ or NH₄ group turns, a measured coupling is an average, and can be far smaller."], "caution": "Some of these results are doubtful; see the notes after them.", "values": {"sites": {"Pd": {"Vzz_1e21_V_per_m2": null}, "C1": {"Vzz_1e21_V_per_m2": -2.44, "asymmetry": 0.98}, "C2": {"Vzz_1e21_V_per_m2": 1.83, "asymmetry": 0.29}, "C3": {"Vzz_1e21_V_per_m2": 2.34, "asymmetry": 0.35}, "C4": {"Vzz_1e21_V_per_m2": -1.58, "asymmetry": 0.41}, "C5": {"Vzz_1e21_V_per_m2": -2.28, "asymmetry": 0.84}, "C6": {"Vzz_1e21_V_per_m2": 1.89, "asymmetry": 0.33}, "C7": {"Vzz_1e21_V_per_m2": -1.71, "asymmetry": 0.37}, "C8": {"Vzz_1e21_V_per_m2": 3.62, "asymmetry": 0.16}, "C9": {"Vzz_1e21_V_per_m2": 2.45, "asymmetry": 0.37}, "C10": {"Vzz_1e21_V_per_m2": 2.78, "asymmetry": 0.19}, "C11": {"Vzz_1e21_V_per_m2": 3.01, "asymmetry": 0.49}, "C12": {"Vzz_1e21_V_per_m2": 3.3, "asymmetry": 0.62}, "C13": {"Vzz_1e21_V_per_m2": 2.73, "asymmetry": 0.16}, "C14": {"Vzz_1e21_V_per_m2": -4.36, "asymmetry": 0.03}, "C15": {"Vzz_1e21_V_per_m2": 3.09, "asymmetry": 0.51}, "N1": {"Vzz_1e21_V_per_m2": 3.24, "asymmetry": 0.42, "isotope": "14N", "quadrupole_coupling_size_MHz": 1.6, "highest_NQR_line_MHz": 1.37}, "N2": {"Vzz_1e21_V_per_m2": 3.17, "asymmetry": 0.42, "isotope": "14N", "quadrupole_coupling_size_MHz": 1.57, "highest_NQR_line_MHz": 1.34}, "N3": {"Vzz_1e21_V_per_m2": -9.55, "asymmetry": 0.32, "isotope": "14N", "quadrupole_coupling_size_MHz": 4.72, "highest_NQR_line_MHz": 3.91}, "H1": {"Vzz_1e21_V_per_m2": 2.93, "asymmetry": 0.07, "isotope": "2H", "quadrupole_coupling_size_MHz": 0.202, "highest_NQR_line_MHz": 0.155}, "H2": {"Vzz_1e21_V_per_m2": 3.03, "asymmetry": 0.07, "isotope": "2H", "quadrupole_coupling_size_MHz": 0.209, "highest_NQR_line_MHz": 0.161}, "H3": {"Vzz_1e21_V_per_m2": 2.98, "asymmetry": 0.07, "isotope": "2H", "quadrupole_coupling_size_MHz": 0.206, "highest_NQR_line_MHz": 0.158}, "H4": {"Vzz_1e21_V_per_m2": 2.96, "asymmetry": 0.06, "isotope": "2H", "quadrupole_coupling_size_MHz": 0.205, "highest_NQR_line_MHz": 0.157}, "H5": {"Vzz_1e21_V_per_m2": 2.87, "asymmetry": 0.06, "isotope": "2H", "quadrupole_coupling_size_MHz": 0.198, "highest_NQR_line_MHz": 0.152}, "H6": {"Vzz_1e21_V_per_m2": 2.95, "asymmetry": 0.08, "isotope": "2H", "quadrupole_coupling_size_MHz": 0.204, "highest_NQR_line_MHz": 0.157}, "H7": {"Vzz_1e21_V_per_m2": 2.98, "asymmetry": 0.05, "isotope": "2H", "quadrupole_coupling_size_MHz": 0.206, "highest_NQR_line_MHz": 0.157}, "H8": {"Vzz_1e21_V_per_m2": 2.79, "asymmetry": 0.08, "isotope": "2H", "quadrupole_coupling_size_MHz": 0.193, "highest_NQR_line_MHz": 0.148}, "H9": {"Vzz_1e21_V_per_m2": 2.8, "asymmetry": 0.08, "isotope": "2H", "quadrupole_coupling_size_MHz": 0.194, "highest_NQR_line_MHz": 0.149}, "H10": {"Vzz_1e21_V_per_m2": 2.86, "asymmetry": 0.06, "isotope": "2H", "quadrupole_coupling_size_MHz": 0.198, "highest_NQR_line_MHz": 0.152}, "H11": {"Vzz_1e21_V_per_m2": 2.51, "asymmetry": 0.03, "isotope": "2H", "quadrupole_coupling_size_MHz": 0.173, "highest_NQR_line_MHz": 0.131}, "Cl1": {"Vzz_1e21_V_per_m2": 38.2, "asymmetry": 0.02, "Vzz_axis": "towards a neighbouring C", "isotope": "35Cl", "quadrupole_coupling_size_MHz": 75.4, "highest_NQR_line_MHz": 37.7}, "Cl2": {"Vzz_1e21_V_per_m2": 38.1, "asymmetry": 0.03, "Vzz_axis": "towards a neighbouring C", "isotope": "35Cl", "quadrupole_coupling_size_MHz": 75.2, "highest_NQR_line_MHz": 37.6}, "Cl3": {"Vzz_1e21_V_per_m2": 38.4, "asymmetry": 0.02, "Vzz_axis": "towards a neighbouring C", "isotope": "35Cl", "quadrupole_coupling_size_MHz": 75.9, "highest_NQR_line_MHz": 37.9}}}, "structure": {"cell": {"a": 9.086, "b": 9.36, "c": 9.585, "alpha": 78.89, "beta": 84.58, "gamma": 66.21}, "sites": [["Pd", "1a", 0, 0, 0], ["C", "2i", 0.0455, 0.8817, 0.7186], ["C", "2i", 0.0582, 0.3233, 0.6481], ["C", "2i", 0.0681, 0.5746, 0.281], ["C", "2i", 0.0926, 0.6652, 0.1508], ["C", "2i", 0.1058, 0.1728, 0.735], ["C", "2i", 0.1299, 0.7452, 0.6559], ["C", "2i", 0.1565, 0.6873, 0.8935], ["C", "2i", 0.1792, 0.6038, 0.0319], ["C", "2i", 0.2024, 0.6233, 0.7653], ["C", "2i", 0.2509, 0.3188, 0.0139], ["C", "2i", 0.2872, 0.4339, 0.0583], ["C", "2i", 0.3501, 0.1606, 0.0546], ["C", "2i", 0.4248, 0.3843, 0.1381], ["C", "2i", 0.4525, 0.839, 0.3616], ["C", "2i", 0.4822, 0.7766, 0.8288], ["N", "2i", 0.015, 0.1786, 0.8539], ["N", "2i", 0.0619, 0.8487, 0.8596], ["N", "2i", 0.4817, 0.112, 0.1325], ["H", "2i", 0.025, -0.0001, 0.3337], ["H", "2i", 0.114, 0.3518, 0.5484], ["H", "2i", 0.1303, 0.448, 0.3108], ["H", "2i", 0.1343, 0.7392, 0.5441], ["H", "2i", 0.1446, 0.3515, 0.9524], ["H", "2i", 0.201, 0.063, 0.7159], ["H", "2i", 0.2749, 0.501, 0.7579], ["H", "2i", 0.3223, 0.0688, 0.0239], ["H", "2i", 0.3758, 0.8168, 0.7651], ["H", "2i", 0.458, 0.4692, 0.1754], ["H", "2i", 0.466, 0.1173, 0.7058], ["Cl", "2i", 0.3178, 0.9977, 0.4452], ["Cl", "2i", 0.346, 0.7849, 0.2494], ["Cl", "2i", 0.4391, 0.3264, 0.511]], "relaxed_in": "r²SCAN+rVV10", "starting_structure": "a measured one from the Crystallography Open Database"}, "ground_state": {"method": "r²SCAN+rVV10", "program": "dft", "energy_above_hull_meV_per_atom": 374, "magnetic_order": "none"}, "notes_on_the_results": {"notes": ["In 10²¹ V/m², Vzz comes out as −4.38 (asymmetry 0.32) at Pd. That isn't given as a value, since it's what is left of large parts that cancel, on which our codes have disagreed.", "By Löwdin's projections, Cl1's p orbital along the axis of Vzz holds 1.24 electrons, and the two across it 1.94 each on average; Cl2's p orbital along the axis of Vzz holds 1.24 electrons, and the two across it 1.94 each on average; Cl3's p orbital along the axis of Vzz holds 1.24 electrons, and the two across it 1.94 each on average. These counts move charge from anions to cations, so they compare only between sites with like neighbours, and to about 0.03 electron. In our tests such counts followed large changes of a gradient, but not always those of about 10%.", "Where the asymmetry is near 1, Vzz's sign and axis say little.", "The remaining notes are on the crystal's structure and ground state.", "In our tests on crystals of molecules, so narrow a gap in r²SCAN+rVV10 was typically 25 to 40% narrower than HSE06's."]}, "run_times": {"this_property": ["r²SCAN+rVV10 single point with electric field gradients (65 atoms, 60 k-points): 68 s on 16 vCPUs (Intel Xeon).", "r²SCAN+rVV10 single point (65 atoms, 60 k-points): 60 s on 16 vCPUs (Intel Xeon).", "Together these used 34 vCPU-minutes."]}}